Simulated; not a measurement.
{"formula": "VZn3", "space_group": "P4/mmm", "property": "plasma frequency and Fermi velocity", "method": {"name": "r²SCAN", "program": "The DFT code and BoltzTraP2 26.3.1", "known_error": "In our tests on 28 metals, its plasma frequencies missed the measured ones by 13% in the median and were mostly too high, most of all in the magnets Fe and FeSn, at 1.7 and 2.6 times the measured."}, "notes": ["BoltzTraP2 interpolated the bands from 180 irreducible k-points. The sums over the Fermi surface are at 300 K, without spin–orbit coupling. The plasma frequency is Drude's, unscreened. All electrons are taken to have one mean free path λ, which isn't calculated. Correlations that make electrons heavier are left out.", "These are the figures of the magnetic order that is given, and can change much with that order.", "The remaining notes are on the crystal's structure and ground state.", "r²SCAN can give a metal moments that are too large, or that the real one lacks, and can choose the wrong order."], "structure": {"cell": {"a": 3.876, "c": 3.699}, "sites": [["V", "1a", 0, 0, 0], ["Zn", "1c", 0.5, 0.5, 0], ["Zn", "2e", 0, 0.5, 0.5]], "relaxed_in": "r²SCAN", "starting_structure": "a measured one from the Crystallography Open Database"}, "values": {"plasma_frequency_eV": 3.26, "rms_fermi_velocity_1e5_m_per_s": 3.78, "resistivity_times_mean_free_path_1e-16_ohm_m2": 18.8, "lowest_plasma_frequency_eV": 2.78, "highest_plasma_frequency_eV": 4.06, "resistivity_times_mean_free_path_along_best_axis_1e-16_ohm_m2": 12.1, "resistivity_times_mean_free_path_along_worst_axis_1e-16_ohm_m2": 26.1}, "ground_state": {"method": "r²SCAN", "program": "dft", "energy_above_hull_meV_per_atom": 0, "magnetic_order": "antiferromagnetic"}, "notes_on_the_results": {"notes": ["The plasma frequency is 2.78 eV in the ab plane and 4.06 along c, with a root mean square of 3.26.", "The resistivity times λ is 26.1 × 10⁻¹⁶ Ω m² in the ab plane and 12.1 along c, with a harmonic mean of 18.8.", "The remaining notes are on the crystal's structure and ground state.", "The crystal's relaxation began in space group Pm-3m with 4 atoms in the primitive cell, and didn't keep that symmetry."]}, "run_times": {"this_property": ["r²SCAN single point with band energies, 3 runs (8 atoms, 3,456 k-points, spin-polarised): from 22 s (bands at 180 k-points) to 46 s (bands at 80 k-points) on 16 vCPUs (AMD EPYC), summing to 95 s.", "BoltzTraP2, band interpolation and Boltzmann transport, 2 runs (8 atoms): 5 s (6 bands, 80 irreducible k-points) and 7 s (8 bands, 180 irreducible k-points) on 4 vCPUs (Intel Xeon).", "Together these used 26 vCPU-minutes."]}}